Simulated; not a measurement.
{"material": "amorphous Si₆₆B₂₅Li₉ oxide", "nominal_atomic_percent": {"B": 9.12, "Li": 3.28, "O": 63.5, "Si": 24.09}, "how_its_cells_were_made": "The learned potential PET-MAD-S 1.6 cooled 6 melts of about 100 atoms (starting temperature 4400 to 4500 K) at 120 K/ps, with its pressure corrected to DFT's, to 45% of their starting temperature, and then to 300 K in a few ps. VASP, in r²SCAN+rVV10 without spin, then relaxed each glass's atoms and volume at 0 K. Springs kept the hot anions from pairing. So fast a quench leaves more disorder than a real glass has, and the composition may really crystallise or unmix.", "cell": "Number 2 of 6. One cell's values scatter about the glass's.", "atoms_in_the_cell": {"B": 9, "Li": 3, "O": 63, "Si": 24}, "structure": {"method": "A learned potential's quench, last relaxed in r²SCAN+rVV10 by our DFT code.", "cubic_cell_side_angstrom": 11.131, "positions_angstrom": {"B": [[5.22, 8.51, 1.74], [6.57, 1.71, 1.3], [6.86, 10.31, 1.45], [2.28, 10.7, 10.85], [3.22, 5.3, 7.15], [4.28, 10.11, 9.35], [9.95, 0.2, 3.38], [1.12, 3.96, 3.95], [2.2, 3.29, 1.66]], "Li": [[0.08, 3.0, 6.42], [0.82, 5.81, 8.18], [5.37, 5.93, 2.86]], "O": [[10.96, 4.53, 7.43], [1.67, 0.41, 7.5], [3.47, 2.95, 1.42], [6.32, 5.06, 7.65], [4.81, 2.89, 7.47], [7.2, 0.5, 1.37], [10.8, 7.51, 7.65], [8.9, 3.12, 8.4], [9.96, 10.1, 2.82], [4.2, 5.07, 6.24], [7.07, 4.92, 10.18], [4.84, 3.52, 10.01], [10.3, 1.34, 2.7], [6.87, 2.5, 0.2], [0.12, 2.05, 8.66], [10.08, 8.12, 1.02], [6.22, 9.0, 7.16], [1.36, 0.36, 10.22], [7.5, 10.11, 5.19], [9.17, 0.86, 9.72], [9.23, 6.78, 5.61], [8.79, 4.16, 6.09], [8.73, 5.73, 8.31], [0.6, 7.45, 5.19], [10.09, 3.24, 10.73], [10.21, 3.91, 2.11], [0.52, 7.71, 10.09], [2.18, 6.14, 6.82], [11.1, 3.32, 4.46], [3.55, 10.58, 10.38], [5.86, 7.62, 2.43], [2.77, 2.21, 9.05], [9.96, 9.26, 5.91], [5.76, 2.15, 2.3], [6.75, 7.28, 9.07], [7.9, 9.42, 1.35], [4.53, 4.36, 3.52], [7.7, 5.4, 4.0], [5.43, 9.45, 9.64], [8.81, 7.77, 3.26], [10.47, 9.85, 8.92], [4.92, 9.37, 4.85], [3.16, 7.34, 4.71], [9.64, 0.41, 4.72], [8.9, 0.08, 7.22], [3.95, 8.24, 1.14], [1.88, 10.01, 0.82], [2.72, 9.35, 3.18], [6.81, 7.56, 5.1], [3.12, 4.7, 8.37], [1.71, 9.0, 8.19], [6.38, 3.57, 5.43], [1.56, 5.12, 4.48], [3.92, 10.28, 8.03], [2.55, 9.73, 5.78], [5.59, 9.87, 1.56], [1.32, 3.55, 0.64], [1.73, 3.32, 2.95], [1.46, 7.55, 1.48], [10.97, 5.69, 0.37], [5.56, 4.52, 1.18], [7.92, 9.66, 9.11], [8.5, 2.92, 3.86]], "Si": [[9.83, 2.31, 9.44], [9.16, 8.86, 2.12], [10.01, 2.83, 3.29], [8.96, 10.52, 5.76], [4.79, 3.49, 2.27], [10.42, 7.73, 6.08], [9.09, 10.69, 8.76], [3.37, 8.96, 4.6], [3.9, 3.29, 8.76], [1.9, 6.49, 5.23], [0.27, 8.57, 8.75], [1.5, 1.25, 8.88], [2.48, 10.14, 7.33], [6.59, 8.83, 8.72], [8.11, 6.91, 4.42], [10.92, 4.1, 0.67], [5.47, 4.12, 6.63], [0.2, 7.27, 0.5], [6.33, 9.02, 5.55], [9.39, 4.45, 7.56], [6.11, 3.88, 10.95], [7.81, 4.01, 4.84], [2.55, 8.78, 1.66], [7.19, 5.76, 8.81]]}}, "density": {"method": "The volume that VASP's r²SCAN+rVV10 gave after the learned potential's quench.", "known_error": "It was 4% from the measured density (root mean square) in 45 oxide glasses and dense films.", "g_per_cm3": 2.17}, "thermal_conductivity": {"method": "Calculated by the harmonic theory of Allen and Feldman, in r²SCAN+rVV10 without spin, by our plane-wave PAW DFT code. That relaxed the cell's atoms again at its volume, to 0.003 eV/Å, and found its force constants by perturbation theory, at 500 eV and Γ. They were interpolated to 4×4×4 wavevectors, with the long-ranged forces of the Born charges. A mode's diffusivity sums its couplings to the others by the heat flux, and we gave that sum's delta function a Gaussian's standard deviation of 1.6 meV, which is four spacings of the lower half of the modes. The modes have Bose–Einstein statistics, and the structure is frozen at every temperature. Anharmonicity, the long free paths of sound waves, any electrons' heat and a film's interfaces are left out.", "known_error": "It usually reads low, and it failed its check on films. For about 55 bulk oxide glasses at room temperature, it gave a median 0.8 of the measured value, and 0.65 to 1.1 for eight in ten. About a quarter of those were measured as diffusivities, which we multiplied by our own heat capacities. For 19 oxide and nitride films the median was 0.8 too, but that range was 0.5 to 1.6, and it predicted the changes between one laboratory's films no better than assuming none. In–Zn and In–Ga–Zn oxides read 0.45 to 0.75, and no oxide of Hf or Zr could be checked. Other temperatures are nearly unchecked, and the cold values can be much lower still, as Si₃N₄'s was at 100 K.", "at_300_k_w_per_m_k": 0.816, "along_x_y_and_z_at_300_k_w_per_m_k": [0.83, 0.844, 0.774], "by_temperature_w_per_m_k": {"100 K": 0.408, "150 K": 0.563, "200 K": 0.673, "250 K": 0.754, "300 K": 0.816, "400 K": 0.902, "500 K": 0.958, "600 K": 0.995}}, "dielectric_response": {"method": "Perturbation theory in r²SCAN+rVV10 by our DFT code, on a shifted 2×2×2 mesh, with the ions' part from the harmonic modes at Γ. One soft mode can dominate that part in a cell.", "known_error": "These weren't themselves checked against measurements. In 356 oxide cells both constants were a median 2% above those of a method in VASP, whose static constant erred by about 25% against measured oxides. That one was 1.6 to 1.8 times too high for five of nine films with much La or Zr, and only 0.4 to 0.6 of the four highest measured constants, those of Nb₂O₅, SrTa₂O₆, LaLuO₃ and a bismuth borate.", "electronic_dielectric_constant": 2.18, "static_dielectric_constant": 4.26, "mean_born_charges_e": {"B": 2.19, "Li": 1.06, "O": -1.6, "Si": 3.24}}, "run_times": ["r²SCAN+rVV10 relaxation, perturbation theory with a field and Allen–Feldman sums in our DFT code (99 atoms): 392 s on 16 vCPUs (AMD EPYC)."]}